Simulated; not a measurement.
{"formula": "Na2MoO2F4", "space_group": "P2_1/c", "property": "infrared spectrum", "method": {"name": "r²SCAN, from the harmonic vibrations at Γ and the Born charges", "program": "dft", "known_error": "In our tests of r²SCAN on 200 measured infrared and Raman lines of 41 crystals, half of the frequencies were within 1.6% and nine in ten within 7%, soft ones worst, but no intensity was compared with a measurement."}, "notes": ["By symmetry, the optical modes are 27Ag + 27Bg, seen in Raman spectra alone; and 26Au + 25Bu, seen in infrared spectra alone.", "Only a few kinds of bond are examined in naming a mode's motion, so it may also stretch others.", "The lines are at their harmonic, transverse frequencies. Stability away from Γ wasn't calculated. Intensities are areas, averaged over directions and for a mole of the formula as it's written. A relative one has the largest as 100, and is null where symmetry forbids the line. Brackets give the direction of the field that is absorbed. Only the main shares of the kinetic energy are given.", "The remaining notes are on the crystal's structure and ground state.", "In a wide-gap oxide of Ti, V, Nb, Ta, Mo or W, the gap in r²SCAN is typically 0 to 15% below the measured edge of absorption, by our tests."], "caution": "Some of these results are doubtful; see the notes after them.", "values": {"infrared_active_lines": 51, "strongest_line_cm-1": 946, "its_intensity_km_per_mol": 471, "total_intensity_km_per_mol": 2540, "highest_polar_longitudinal_frequency_cm-1": 1024, "lines": [{"frequency_cm-1": 20, "symmetry": "Bg", "relative_intensity": null, "raman_active": true, "kinetic_energy": "Mo 39%, F 31%, Na 19%"}, {"frequency_cm-1": 21, "symmetry": "Ag", "relative_intensity": null, "raman_active": true, "kinetic_energy": "Mo 39%, F 32%, Na 19%"}, {"frequency_cm-1": 56, "symmetry": "Au (∥ b)", "relative_intensity": 0, "raman_active": false, "kinetic_energy": "Mo 47%, O 23%, F 22%", "motion": "shifts MoO₂ groups"}, {"frequency_cm-1": 59, "symmetry": "Ag", "relative_intensity": null, "raman_active": true, "kinetic_energy": "Mo 49%, O 22%, F 21%", "motion": "shifts MoO₂ groups"}, {"frequency_cm-1": 61, "symmetry": "Bg", "relative_intensity": null, "raman_active": true, "kinetic_energy": "Mo 38%, F 28%, O 22%"}, {"frequency_cm-1": 63, "symmetry": "Bu (⊥ b)", "relative_intensity": 0, "raman_active": false, "kinetic_energy": "Mo 45%, F 26%, O 21%", "motion": "shifts MoO₂ groups"}, {"frequency_cm-1": 69, "symmetry": "Bg", "relative_intensity": null, "raman_active": true, "kinetic_energy": "Mo 47%, F 27%, O 18%", "motion": "shifts MoO₂ groups"}, {"frequency_cm-1": 87, "symmetry": "Ag", "relative_intensity": null, "raman_active": true, "kinetic_energy": "F 53%, Mo 27%"}, {"frequency_cm-1": 90, "symmetry": "Bg", "relative_intensity": null, "raman_active": true, "kinetic_energy": "F 52%, O 31%"}, {"frequency_cm-1": 96, "symmetry": "Au (∥ b)", "relative_intensity": 0, "raman_active": false, "kinetic_energy": "F 60%, Mo 19%, O 18%"}, {"frequency_cm-1": 98, "symmetry": "Ag", "relative_intensity": null, "raman_active": true, "kinetic_energy": "F 38%, O 29%, Mo 23%"}, {"frequency_cm-1": 101, "symmetry": "Bu (⊥ b)", "relative_intensity": 2, "raman_active": false, "kinetic_energy": "F 55%, O 35%"}, {"frequency_cm-1": 103, "symmetry": "Au (∥ b)", "relative_intensity": 0, "raman_active": false, "kinetic_energy": "O 33%, F 31%, Mo 30%"}, {"frequency_cm-1": 105, "symmetry": "Bu (⊥ b)", "relative_intensity": 2, "raman_active": false, "kinetic_energy": "F 52%, O 40%"}, {"frequency_cm-1": 105, "symmetry": "Bg", "relative_intensity": null, "raman_active": true, "kinetic_energy": "F 55%, O 40%"}, {"frequency_cm-1": 109, "symmetry": "Ag", "relative_intensity": null, "raman_active": true, "kinetic_energy": "F 45%, O 44%"}, {"frequency_cm-1": 113, "symmetry": "Au (∥ b)", "relative_intensity": 1, "raman_active": false, "kinetic_energy": "F 51%, O 32%"}, {"frequency_cm-1": 121, "symmetry": "Bu (⊥ b)", "relative_intensity": 2, "raman_active": false, "kinetic_energy": "F 63%, O 28%"}, {"frequency_cm-1": 122, "symmetry": "Au (∥ b)", "relative_intensity": 2, "raman_active": false, "kinetic_energy": "F 57%, O 26%, Na 15%"}, {"frequency_cm-1": 129, "symmetry": "Bg", "relative_intensity": null, "raman_active": true, "kinetic_energy": "F 71%, O 21%"}, {"frequency_cm-1": 133, "symmetry": "Ag", "relative_intensity": null, "raman_active": true, "kinetic_energy": "F 44%, O 27%, Na 25%"}, {"frequency_cm-1": 145, "symmetry": "Bg", "relative_intensity": null, "raman_active": true, "kinetic_energy": "Na 59%, F 21%, O 19%"}, {"frequency_cm-1": 146, "symmetry": "Bu (⊥ b)", "relative_intensity": 0, "raman_active": false, "kinetic_energy": "Na 59%, F 25%"}, {"frequency_cm-1": 148, "symmetry": "Au (∥ b)", "relative_intensity": 0, "raman_active": false, "kinetic_energy": "Na 88%"}, {"frequency_cm-1": 149, "symmetry": "Ag", "relative_intensity": null, "raman_active": true, "kinetic_energy": "Na 81%"}, {"frequency_cm-1": 155, "symmetry": "Ag", "relative_intensity": null, "raman_active": true, "kinetic_energy": "Na 56%, F 26%, O 16%"}, {"frequency_cm-1": 159, "symmetry": "Au (∥ b)", "relative_intensity": 2, "raman_active": false, "kinetic_energy": "Na 69%, F 21%"}, {"frequency_cm-1": 166, "symmetry": "Bg", "relative_intensity": null, "raman_active": true, "kinetic_energy": "Na 62%, F 15%"}, {"frequency_cm-1": 167, "symmetry": "Bu (⊥ b)", "relative_intensity": 2, "raman_active": false, "kinetic_energy": "Na 66%, F 17%"}, {"frequency_cm-1": 168, "symmetry": "Ag", "relative_intensity": null, "raman_active": true, "kinetic_energy": "Na 56%, F 35%"}, {"frequency_cm-1": 172, "symmetry": "Bg", "relative_intensity": null, "raman_active": true, "kinetic_energy": "Na 77%"}, {"frequency_cm-1": 178, "symmetry": "Au (∥ b)", "relative_intensity": 6, "raman_active": false, "kinetic_energy": "F 46%, O 28%, Na 25%"}, {"frequency_cm-1": 178, "symmetry": "Bu (⊥ b)", "relative_intensity": 4, "raman_active": false, "kinetic_energy": "Na 78%"}, {"frequency_cm-1": 184, "symmetry": "Ag", "relative_intensity": null, "raman_active": true, "kinetic_energy": "F 58%, Na 22%, O 19%"}, {"frequency_cm-1": 185, "symmetry": "Au (∥ b)", "relative_intensity": 2, "raman_active": false, "kinetic_energy": "F 51%, Na 39%"}, {"frequency_cm-1": 186, "symmetry": "Bg", "relative_intensity": null, "raman_active": true, "kinetic_energy": "Na 53%, F 33%"}, {"frequency_cm-1": 191, "symmetry": "Bu (⊥ b)", "relative_intensity": 11, "raman_active": false, "kinetic_energy": "Na 61%, F 28%"}, {"frequency_cm-1": 191, "symmetry": "Ag", "relative_intensity": null, "raman_active": true, "kinetic_energy": "Na 79%, F 17%"}, {"frequency_cm-1": 192, "symmetry": "Au (∥ b)", "relative_intensity": 2, "raman_active": false, "kinetic_energy": "Na 72%"}, {"frequency_cm-1": 194, "symmetry": "Bu (⊥ b)", "relative_intensity": 24, "raman_active": false, "kinetic_energy": "Na 60%, F 34%"}, {"frequency_cm-1": 201, "symmetry": "Ag", "relative_intensity": null, "raman_active": true, "kinetic_energy": "Na 47%, F 34%"}, {"frequency_cm-1": 209, "symmetry": "Bu (⊥ b)", "relative_intensity": 2, "raman_active": false, "kinetic_energy": "F 56%, Na 33%"}, {"frequency_cm-1": 210, "symmetry": "Bg", "relative_intensity": null, "raman_active": true, "kinetic_energy": "Na 65%, F 27%"}, {"frequency_cm-1": 213, "symmetry": "Bg", "relative_intensity": null, "raman_active": true, "kinetic_energy": "Na 46%, F 42%"}, {"frequency_cm-1": 213, "symmetry": "Au (∥ b)", "relative_intensity": 0, "raman_active": false, "kinetic_energy": "Na 67%, F 24%"}, {"frequency_cm-1": 217, "symmetry": "Au (∥ b)", "relative_intensity": 0, "raman_active": false, "kinetic_energy": "Na 65%, F 17%"}, {"frequency_cm-1": 218, "symmetry": "Ag", "relative_intensity": null, "raman_active": true, "kinetic_energy": "Na 59%, F 33%"}, {"frequency_cm-1": 222, "symmetry": "Bu (⊥ b)", "relative_intensity": 19, "raman_active": false, "kinetic_energy": "Na 62%, F 31%"}, {"frequency_cm-1": 223, "symmetry": "Bg", "relative_intensity": null, "raman_active": true, "kinetic_energy": "Na 62%, F 33%"}, {"frequency_cm-1": 229, "symmetry": "Au (∥ b)", "relative_intensity": 7, "raman_active": false, "kinetic_energy": "F 55%, Na 32%"}, {"frequency_cm-1": 231, "symmetry": "Ag", "relative_intensity": null, "raman_active": true, "kinetic_energy": "Na 45%, F 44%"}, {"frequency_cm-1": 236, "symmetry": "Bu (⊥ b)", "relative_intensity": 0, "raman_active": false, "kinetic_energy": "Na 42%, F 39%"}, {"frequency_cm-1": 239, "symmetry": "Bg", "relative_intensity": null, "raman_active": true, "kinetic_energy": "Na 43%, F 40%"}, {"frequency_cm-1": 241, "symmetry": "Bg", "relative_intensity": null, "raman_active": true, "kinetic_energy": "F 52%, Na 33%"}, {"frequency_cm-1": 242, "symmetry": "Au (∥ b)", "relative_intensity": 13, "raman_active": false, "kinetic_energy": "F 51%, Na 40%"}, {"frequency_cm-1": 243, "symmetry": "Ag", "relative_intensity": null, "raman_active": true, "kinetic_energy": "F 53%, Na 36%"}, {"frequency_cm-1": 244, "symmetry": "Bu (⊥ b)", "relative_intensity": 0, "raman_active": false, "kinetic_energy": "F 49%, Na 36%"}, {"frequency_cm-1": 276, "symmetry": "Bu (⊥ b)", "relative_intensity": 20, "raman_active": false, "kinetic_energy": "F 53%, Mo 21%, O 20%"}, {"frequency_cm-1": 276, "symmetry": "Au (∥ b)", "relative_intensity": 16, "raman_active": false, "kinetic_energy": "F 35%, Mo 25%, O 24%"}, {"frequency_cm-1": 277, "symmetry": "Bg", "relative_intensity": null, "raman_active": true, "kinetic_energy": "F 54%, Mo 22%, O 19%"}, {"frequency_cm-1": 277, "symmetry": "Ag", "relative_intensity": null, "raman_active": true, "kinetic_energy": "F 44%, Mo 21%, O 20%"}, {"frequency_cm-1": 288, "symmetry": "Bu (⊥ b)", "relative_intensity": 7, "raman_active": false, "kinetic_energy": "O 43%, Mo 23%, F 19%", "motion": "turns MoO₂ groups"}, {"frequency_cm-1": 291, "symmetry": "Au (∥ b)", "relative_intensity": 3, "raman_active": false, "kinetic_energy": "F 50%, O 38%"}, {"frequency_cm-1": 299, "symmetry": "Bg", "relative_intensity": null, "raman_active": true, "kinetic_energy": "O 49%, F 28%", "motion": "turns MoO₂ groups"}, {"frequency_cm-1": 301, "symmetry": "Ag", "relative_intensity": null, "raman_active": true, "kinetic_energy": "F 44%, O 43%"}, {"frequency_cm-1": 303, "symmetry": "Au (∥ b)", "relative_intensity": 6, "raman_active": false, "kinetic_energy": "F 53%, O 22%, Mo 18%"}, {"frequency_cm-1": 307, "symmetry": "Ag", "relative_intensity": null, "raman_active": true, "kinetic_energy": "F 46%, O 23%, Mo 18%"}, {"frequency_cm-1": 311, "symmetry": "Bu (⊥ b)", "relative_intensity": 7, "raman_active": false, "kinetic_energy": "F 63%, O 24%"}, {"frequency_cm-1": 318, "symmetry": "Bg", "relative_intensity": null, "raman_active": true, "kinetic_energy": "F 57%, O 27%"}, {"frequency_cm-1": 321, "symmetry": "Au (∥ b)", "relative_intensity": 0, "raman_active": false, "kinetic_energy": "F 72%, O 21%"}, {"frequency_cm-1": 321, "symmetry": "Ag", "relative_intensity": null, "raman_active": true, "kinetic_energy": "F 71%, O 24%"}, {"frequency_cm-1": 326, "symmetry": "Bu (⊥ b)", "relative_intensity": 6, "raman_active": false, "kinetic_energy": "F 81%"}, {"frequency_cm-1": 330, "symmetry": "Bg", "relative_intensity": null, "raman_active": true, "kinetic_energy": "F 80%"}, {"frequency_cm-1": 331, "symmetry": "Bu (⊥ b)", "relative_intensity": 0, "raman_active": false, "kinetic_energy": "F 78%, O 18%"}, {"frequency_cm-1": 332, "symmetry": "Bg", "relative_intensity": null, "raman_active": true, "kinetic_energy": "F 81%"}, {"frequency_cm-1": 332, "symmetry": "Au (∥ b)", "relative_intensity": 0, "raman_active": false, "kinetic_energy": "F 86%"}, {"frequency_cm-1": 332, "symmetry": "Ag", "relative_intensity": null, "raman_active": true, "kinetic_energy": "F 84%"}, {"frequency_cm-1": 370, "symmetry": "Bu (⊥ b)", "relative_intensity": 12, "raman_active": false, "kinetic_energy": "O 57%, F 35%", "motion": "bends MoO₂ groups"}, {"frequency_cm-1": 370, "symmetry": "Ag", "relative_intensity": null, "raman_active": true, "kinetic_energy": "F 93%", "motion": "stretches Mo–F"}, {"frequency_cm-1": 371, "symmetry": "Au (∥ b)", "relative_intensity": 0, "raman_active": false, "kinetic_energy": "F 91%", "motion": "stretches Mo–F"}, {"frequency_cm-1": 374, "symmetry": "Au (∥ b)", "relative_intensity": 0, "raman_active": false, "kinetic_energy": "O 70%, F 26%", "motion": "bends MoO₂ groups"}, {"frequency_cm-1": 377, "symmetry": "Ag", "relative_intensity": null, "raman_active": true, "kinetic_energy": "O 71%, F 26%", "motion": "bends MoO₂ groups"}, {"frequency_cm-1": 378, "symmetry": "Bg", "relative_intensity": null, "raman_active": true, "kinetic_energy": "O 63%, F 31%", "motion": "bends MoO₂ groups"}, {"frequency_cm-1": 400, "symmetry": "Bu (⊥ b)", "relative_intensity": 21, "raman_active": false, "kinetic_energy": "F 72%, O 26%", "motion": "stretches Mo–F"}, {"frequency_cm-1": 414, "symmetry": "Bg", "relative_intensity": null, "raman_active": true, "kinetic_energy": "F 76%, O 19%", "motion": "stretches Mo–F"}, {"frequency_cm-1": 427, "symmetry": "Au (∥ b)", "relative_intensity": 11, "raman_active": false, "kinetic_energy": "F 82%", "motion": "stretches Mo–F"}, {"frequency_cm-1": 429, "symmetry": "Ag", "relative_intensity": null, "raman_active": true, "kinetic_energy": "F 80%", "motion": "stretches Mo–F"}, {"frequency_cm-1": 436, "symmetry": "Bu (⊥ b)", "relative_intensity": 26, "raman_active": false, "kinetic_energy": "F 86%", "motion": "stretches Mo–F"}, {"frequency_cm-1": 458, "symmetry": "Bg", "relative_intensity": null, "raman_active": true, "kinetic_energy": "F 88%", "motion": "stretches Mo–F"}, {"frequency_cm-1": 536, "symmetry": "Bu (⊥ b)", "relative_intensity": 45, "raman_active": false, "kinetic_energy": "F 82%, Mo 17%", "motion": "stretches Mo–F"}, {"frequency_cm-1": 552, "symmetry": "Au (∥ b)", "relative_intensity": 41, "raman_active": false, "kinetic_energy": "F 77%, Mo 21%", "motion": "stretches Mo–F"}, {"frequency_cm-1": 553, "symmetry": "Ag", "relative_intensity": null, "raman_active": true, "kinetic_energy": "F 77%, Mo 22%", "motion": "stretches Mo–F"}, {"frequency_cm-1": 555, "symmetry": "Bg", "relative_intensity": null, "raman_active": true, "kinetic_energy": "F 76%, Mo 21%", "motion": "stretches Mo–F"}, {"frequency_cm-1": 578, "symmetry": "Ag", "relative_intensity": null, "raman_active": true, "kinetic_energy": "F 87%", "motion": "stretches Mo–F"}, {"frequency_cm-1": 578, "symmetry": "Bg", "relative_intensity": null, "raman_active": true, "kinetic_energy": "F 86%", "motion": "stretches Mo–F"}, {"frequency_cm-1": 579, "symmetry": "Bu (⊥ b)", "relative_intensity": 3, "raman_active": false, "kinetic_energy": "F 86%", "motion": "stretches Mo–F"}, {"frequency_cm-1": 583, "symmetry": "Au (∥ b)", "relative_intensity": 31, "raman_active": false, "kinetic_energy": "F 87%", "motion": "stretches Mo–F"}, {"frequency_cm-1": 944, "symmetry": "Bg", "relative_intensity": null, "raman_active": true, "kinetic_energy": "O 83%, Mo 17%", "motion": "stretches Mo–O antisymmetrically"}, {"frequency_cm-1": 945, "symmetry": "Ag", "relative_intensity": null, "raman_active": true, "kinetic_energy": "O 83%, Mo 17%", "motion": "stretches Mo–O antisymmetrically"}, {"frequency_cm-1": 946, "symmetry": "Bu (⊥ b)", "relative_intensity": 100, "raman_active": false, "kinetic_energy": "O 83%, Mo 16%", "motion": "stretches Mo–O antisymmetrically"}, {"frequency_cm-1": 952, "symmetry": "Au (∥ b)", "relative_intensity": 20, "raman_active": false, "kinetic_energy": "O 84%", "motion": "stretches Mo–O"}, {"frequency_cm-1": 994, "symmetry": "Bu (⊥ b)", "relative_intensity": 56, "raman_active": false, "kinetic_energy": "O 89%", "motion": "stretches Mo–O symmetrically"}, {"frequency_cm-1": 1004, "symmetry": "Ag", "relative_intensity": null, "raman_active": true, "kinetic_energy": "O 88%", "motion": "stretches Mo–O"}, {"frequency_cm-1": 1007, "symmetry": "Bg", "relative_intensity": null, "raman_active": true, "kinetic_energy": "O 88%", "motion": "stretches Mo–O symmetrically"}, {"frequency_cm-1": 1021, "symmetry": "Au (∥ b)", "relative_intensity": 1, "raman_active": false, "kinetic_energy": "O 87%", "motion": "stretches Mo–O"}]}, "structure": {"cell": {"a": 5.483, "b": 5.68, "c": 16.327, "beta": 91.35}, "sites": [["Na", "4e", 0.2276, 0.2233, 0.119], ["Na", "4e", 0.2399, 0.7205, 0.7492], ["Mo", "4e", 0.2783, 0.2219, 0.3824], ["O", "4e", 0.1685, 0.2368, 0.4785], ["O", "4e", 0.4503, 0.6309, 0.6108], ["F", "4e", 0.0159, 0.5339, 0.1644], ["F", "4e", 0.0863, 0.0169, 0.8374], ["F", "4e", 0.3554, 0.172, 0.2563], ["F", "4e", 0.409, 0.5917, 0.8879]], "relaxed_in": "r²SCAN", "starting_structure": "a calculated one from the Materials Cloud three-dimensional crystals database, as copied in the data set Massive Atomic Diversity"}, "ground_state": {"method": "r²SCAN", "program": "dft", "energy_above_hull_meV_per_atom": 0, "magnetic_order": "none"}, "notes_on_the_results": {"notes": ["The Born charges, as means over directions and each element's atoms, are 1.16 for Na, 4.26 for Mo, −1.16 for O and −1.07 for F. A line's dipole needn't follow from the mean Born charges, since their principal values run from −2.29 to −0.51 for O and from −1.92 to −0.48 for F.", "The lowest vibration at Γ, at 20 cm⁻¹, is too near zero to tell whether the crystal would distort."]}, "run_times": {"this_property": ["r²SCAN DFPT Γ-point phonons, permittivity and Born charges with their ground state (36 atoms, 18 k-points, further k-points of its own for the field's response): 1.7 min on 16 vCPUs (Intel Xeon)."]}}